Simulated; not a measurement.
{"formula": "Na2Li3AuO4", "space_group": "C2/m", "property": "Mössbauer parameters", "of": {"nucleus": "197Au"}, "method": {"name": "r²SCAN", "program": "dft", "known_error": "Those of linear gold(I) were 11 to 38% too small, and those of square-planar gold(III) up to 1.9 mm/s off, most of all where the measured one is near zero."}, "notes": ["Spin–orbit coupling is left out, which can move the gradients at and beside Au. In our tests it moved some heavy elements' by next to nothing, and Bi's in Bi₂Se₃ by over half.", "The remaining notes are on the crystal's structure and ground state.", "In our tests on compounds of Rh, Ir, Pd, Pt or Au with oxygen or a halogen, the gap in r²SCAN was typically 30 to 50% narrower than HSE06's, which may itself be too wide."], "structure": {"cell": {"a": 4.919, "b": 9.77, "c": 5.159, "beta": 108.22}, "sites": [["Na", "4g", 0, 0.3125, 0], ["Li", "2a", 0, 0, 0], ["Li", "4h", 0, 0.214, 0.5], ["Au", "2d", 0, 0.5, 0.5], ["O", "8j", 0.2299, 0.1422, 0.2788]], "relaxed_in": "r²SCAN", "starting_structure": "a calculated one, made by putting other elements into a structure from the Materials Project or the Crystallography Open Database and relaxing it with the learned potential PET-OMat"}, "values": {"sites": {"Au": {"isomer_shift_mm_per_s": null, "quadrupole_splitting_mm_per_s": 3.03, "Vzz_1e21_V_per_m2": 28.5, "asymmetry": 0.08, "Vzz_axis": "at 89° to its shortest bond (to O)"}}}, "ground_state": {"method": "r²SCAN", "program": "dft", "energy_above_hull_meV_per_atom": 24, "magnetic_order": "none"}, "notes_on_the_results": {"notes": ["The parameters are for atoms at rest. Velocities are for the γ ray of 77.3 keV. The splitting has the sign of eQVzz, for the ground level's tabulated quadrupole moment Q of +547 mb (Stone, IAEA, INDC(NDS)-0833, 2021).", "At Au the isomer shift comes out as +2.28 mm/s.", "By Löwdin's projections in the DFT code, Au's d orbitals hold 9.03 electrons, and dxy + dx²−y² − (dxz + dyz)/2 − dz² is −0.62, with z along the axis of Vzz. These counts move charge from anions to cations, so they compare only between sites with like neighbours, and to about 0.03 electron. A positive imbalance makes Vzz more positive, but uneven p orbitals, which aren't counted, often outweigh it.", "The isomer shift is against a source in Pt, from the density at the nucleus by a straight line that is fitted to the measured shifts of 12 sites. It misses those by nearly a fifth of their range, so the shift isn't given as a value."]}, "run_times": {"this_property": ["r²SCAN single point with electric field gradients (10 atoms, 320 k-points): 26 s on 4 vCPUs (Intel Xeon).", "r²SCAN single point (10 atoms, 320 k-points): 19 s on 4 vCPUs (Intel Xeon).", "Together these used 3.0 vCPU-minutes."]}}